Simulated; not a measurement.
{"formula": "Ag5VS4Br2", "space_group": "Amm2", "property": "orbital make-up of the electronic states", "method": {"name": "r²SCAN, with Löwdin's projections of the states", "program": "our DFT code", "known_error": "In our tests on 61 crystals, our DFT code and VASP agreed within 0.05 eV on a centre and 1 point on a share nine times in ten, but another choice of orbitals often changes a share by 10 to 60% of itself, and typically moves a centre by 0.1 eV, or by 0.3 for an early metal's d and 0.7 for a metal's p."}, "notes": ["Our DFT code projects the states on free atoms' orbitals, made orthogonal by Löwdin's method, and our own script averages over energy, so counts and shares are approximate.", "A shell's centre is the mean energy of the middle 80% of its filled states, over all its element's atoms, and its marks are the means around their 10% and 90% points. Its count includes its share of the bonds, so a formally empty shell has one too.", "Energies are from the valence-band top, and states are counted down to −12 eV, or −17 for V 3d, S 3p and Br 4p. A shell may have gaps between its marks, so its centre is a mean and needn't be a level. Weight in a distant band can pull a mark far out, and the centre too.", "The shares of the highest filled and the lowest empty state are means over any states that are degenerate with them. Those within 0.3 eV can differ, since a flatter band nearby can outweigh that state.", "The rest of the states lies in shells that aren't named, such as most elements' outer s, or in no orbital, as between the atoms. Most metals' empty p shells aren't projected on, so their neighbours' counts and shares take in part of that weight.", "These states are calculated without spin–orbit coupling, which would split Br 4p.", "The remaining notes are on the crystal's structure and ground state.", "r²SCAN puts Cu's and Ag's filled d levels too high, so such a compound's gap is typically 0.6 to 1.1 eV too narrow, and can close."], "values": {"filled_shells": {"Ag 4d": {"electrons_per_atom": 9.8, "centre_eV": -3.04, "lower_mark_eV": -4.4, "upper_mark_eV": -1.3}, "V 3d": {"electrons_per_atom": 3.7, "centre_eV": -2.58, "lower_mark_eV": null, "upper_mark_eV": -0.9}, "S 3p": {"electrons_per_atom": 4.7, "centre_eV": -3.02, "lower_mark_eV": -4.7, "upper_mark_eV": -0.5}, "Br 4p": {"electrons_per_atom": 5.6, "centre_eV": -2.51, "lower_mark_eV": -4.4, "upper_mark_eV": -0.6}}, "shares_within_0.3_eV_of_the_valence_band_top_percent": {"S 3p": 44, "Ag 4d": 30, "Br 4p": 22, "V 3d": 2, "the rest": 3}, "shares_within_0.3_eV_of_the_conduction_band_bottom_percent": {"V 3d": 69, "S 3p": 12, "Ag 4d": 3, "Br 4p": 1, "the rest": 14}, "shares_of_the_highest_filled_state_percent": {"S 3p": 51, "Ag 4d": 27, "Br 4p": 19, "V 3d": 1, "the rest": 2}, "shares_of_the_lowest_empty_state_percent": {"V 3d": 78, "S 3p": 5, "Br 4p": 1, "Ag 4d": 1, "the rest": 15}}, "structure": {"cell": {"a": 7.491, "b": 11.426, "c": 6.351}, "sites": [["Ag", "2a", 0, 0, 0], ["Ag", "8f", 0.2985, 0.1797, 0.4665], ["V", "2b", 0.5, 0, 0.0386], ["S", "4c", 0.2649, 0, 0.2402], ["S", "4e", 0.5, 0.1532, 0.8345], ["Br", "4d", 0, 0.1758, 0.7115]], "relaxed_in": "r²SCAN", "starting_structure": "a calculated one, made by putting other elements into a structure from the Materials Project or the Crystallography Open Database and relaxing it with the learned potential PET-OMat"}, "ground_state": {"method": "r²SCAN", "program": "our DFT code", "energy_above_hull_meV_per_atom": 17, "magnetic_order": "none"}, "notes_on_the_results": {"notes": ["Part of V 3d lies far down, among the s bands, which pull its lower mark down to −6.0 eV, so that isn't given as a value."]}, "run_times": {"this_property": ["Our DFT code, r²SCAN single point with density of states (12 atoms, 144 k-points, 800-point k-mesh for the density of states): 34 s on 16 vCPUs (AMD EPYC)."]}}